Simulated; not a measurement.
{"what": "Modifying a surface, as before an etch: added HCl, on hydroxylated wurtzite ZnO(0001), with 5.6 bridging OH per nm²", "coverage": "2 HCl molecules in the cell, which is 1.8 per nm², or 1/6 for each (1×1) cell of the unreconstructed face", "series": "The coverage changes, through 1, 2, 4, 6 and 8 in the cell.", "method": "Plane-wave PAW DFT in our DFT code, with a smooth cutoff centred on 570 eV, a Γ-centred 2×2 mesh, a dipole correction, and Gaussian smearing of 0.02 eV, extrapolated to zero. Slabs and gases were relaxed in r²SCAN+rVV10. RPBE, rev-vdW-DF2 and HSE06 are single points on the r²SCAN+rVV10 structures and lattice, and of those only rev-vdW-DF2 has dispersion. The cell keeps the untreated lattice, so a modified layer can be strained. Energies have no zero-point, thermal or spin–orbit terms, and none is a barrier. Each slab's energy had a search for lower electronic states, spin-polarised ones included (a lighter one in HSE06). Each gas is the lowest of a few shapes, in each functional's own lowest spin, which needn't be the measured ground state.", "starting_surface": "Zn₄₈H₁₂O₅₄, over 108.1 Å². The slab was cut from the bulk crystal, with 4 bilayers, of which the lowest 2 are held. It has one OH for every two top Zn, at places that were sought with the learned potential PET-MAD and ranked in r²SCAN+rVV10. Its back has H on half of the O, which fills its bands. The slab is undoped, so the field of the crystal's spontaneous polarisation isn't screened by carriers.", "search": "Basin hopping with short anneals, on the learned potentials PET-MAD-XS and PET-MAD-S (1.6), which have no spin, tried 4,656 structures, with the added atoms on the surface, in its bonds and beneath it. From the lowest, 200 more were tried on another learned potential. The lowest structures with other added elements were also tried here, first on a learned potential. The surface's own atoms could move, but none was added or lost. A structure didn't count if a molecule had come off (but for a hydride that hydrogen bonds hold), if two like added atoms had bonded, if one lay among the held atoms, or if it stood over 6 Å above the starting top. DFT calculated 18 of them and relaxed 18, with PET-MAD-S choosing the optimiser's steps. The lowest in this cell needn't be the real surface's form, nor one that it can reach.", "known_errors": "This surface's values haven't been checked against measurements. On elemental metals, r²SCAN+rVV10 overbound 14 measured adatoms by a mean 12% of their bonds (0.41 eV), and RPBE erred by 5%. Against nine measured enthalpies of reactions among main-group gases, the bare electronic energies were off by a mean 2% (0.16 eV) in r²SCAN+rVV10, 8% in RPBE, 5% in rev-vdW-DF2 and 2% in HSE06. Against four of tungsten's fluorides, which also lack spin–orbit coupling, r²SCAN+rVV10 overbound by a mean 7% (0.9 eV). Removal energies haven't been checked against measurements, and aren't etch rates. They can jump by several eV between coverages, with how well the hole heals. Of about 1,600 whose remaining atoms another calculation also reached, a fifth were over 10% lower with the rest in its lowest known form. RPBE's removal energies can be far below the others'. In one test each on Si, TiN and HfO₂, relaxing the slabs in RPBE at its own volume raised them by 1, 5 and 19% (up to 0.65 eV), which closed under a fifth of that difference. A second search, twice as hard and from another seed, ended over 0.05 eV a cell above or below the first in 3 of 78 plain overlayers, and in 33 of 76 rebuilt layers. Those 33 differed by a median 3% of the mean reaction energy (0.04 eV), and four by over 10%. On the same structures and one k-point, VASP differed from our DFT code by a mean 0.7% in both 173 reaction energies (0.01 eV) and 100 removal energies (0.03 eV). Lower structures can still have been missed. A rebuilt layer's shift of levels depends on the structure that its search ended in, which all the methods share. In 76 such layers a second search moved it by a mean 22% (0.24 eV) in r²SCAN+rVV10, and by up to 2 eV, with a change of sign. It moved 78 plain overlayers' shifts by a mean 4%, and seven of those by 0.05 to 0.5 eV.", "lowest_structure_in_r²SCAN+rVV10": "Back bonds broken in the cell: 6 (6 of them to the starting surface's bridging OH, NHₓ or F). Added atoms that lie beneath a neighbour, other than H on N, O or a halogen: 0. Still whole: 0 of the 2 HCl. Formed, and still on the surface: 2 H₂O (2 bonded to an atom of the surface).", "reaction_energies_eV (negative is downhill)": [{"reaction": "HCl(g) → HCl(surface, split or whole)", "mean_from_the_starting_surface": {"r²SCAN+rVV10": -2.4, "RPBE": -1.79, "rev-vdW-DF2": -2.2, "HSE06": -2.21}, "methods_on_its_sign": "they agree", "mean_from_1_to_2_in_the_cell": {"r²SCAN+rVV10": -2.38, "RPBE": -1.71, "rev-vdW-DF2": -2.16, "HSE06": -2.13}}], "taking_off_an_atom": {"about": "The energy to take one atom of the surface into the gas, alone or with ligands from within 5 Å. PET-MAD-S ranked up to 12 unlike atoms that have enough within that reach, mostly with only their own and the nearest others, and DFT relaxed what the easiest of those left behind. That had no further search, so each value is an upper bound on its reaction's energy in this cell. A lone atom was taken from a modified site. Bonds and moves are net changes, since a like atom can drop into the hole. Only these products were tried.", "from_this_surface": [{"leaves_as": "ZnCl₂(g)", "its_unpaired_electrons_in_r²SCAN+rVV10": 0, "energy_eV": {"r²SCAN+rVV10": 5.11, "RPBE": 3.14, "rev-vdW-DF2": 4.45, "HSE06": 4.21}, "methods_on_the_sign": "they agree", "bonds_cut": {"Zn–O": 4, "Zn–Cl": 4}, "net_bonds_gained_by_the_rest": {"Zn–O": 1}, "its_ligands": "It had none of its 2 ligands, and took 2 from other atoms.", "atoms_tried": 3, "largest_move_of_the_rest_Å": 2.07, "with_the_rest_in_its_lowest_known_form": {"about": "Another calculation reached a lower structure of the remaining atoms, by taking ZnF₂ off the surface with added HF (2 in the cell). Getting there from this one may take several hops, which weren't calculated.", "energy_eV": {"r²SCAN+rVV10": 4.89, "RPBE": 2.77, "rev-vdW-DF2": 4.16, "HSE06": 3.91}}}, {"leaves_as": "H₂O(g)", "its_unpaired_electrons_in_r²SCAN+rVV10": 0, "energy_eV": {"r²SCAN+rVV10": 1.41, "RPBE": 0.69, "rev-vdW-DF2": 1.23, "HSE06": 1.09}, "methods_on_the_sign": "they agree", "bonds_cut": {"Zn–O": 1}, "its_ligands": "It had 2 of its 2 ligands already.", "atoms_tried": 12, "largest_move_of_the_rest_Å": 0.41}]}, "the_modified_layer": {"about": "All in r²SCAN+rVV10, as means over each group. For the surface's own atoms, two numbers are the values before and after the modification. Bonds are judged by distance. A back bond joins two of the starting surface's atoms, other than H and terminal groups, and counts as broken once it's 25% longer or another atom has gone into it. ICOHP (more negative for a stronger covalent bond, and not a bond energy) and the bond order ICOBI come from our DFT code's own, still provisional projection, and compare only between bonds of the same elements. Bader's charges are left out where their basins are in doubt. Löwdin's depend on the projection, and show only trends.", "added_atoms": [{"atoms": "1 Cl, bonded to 1 Zn", "height_over_those_Å": 2.28, "Bader_charge_e": -0.71, "Löwdin_charge_e": -0.64, "Cl–Zn": {"length_Å": 2.292, "ICOHP_eV": -1.92, "ICOBI": 0.28}}, {"atoms": "1 Cl, bonded to 3 Zn", "height_over_those_Å": 1.83, "Bader_charge_e": -0.68, "Löwdin_charge_e": -0.64, "Cl–Zn": {"length_Å": 2.599, "range_Å": [2.38, 2.74], "ICOHP_eV": -0.98, "ICOBI": 0.16}}, {"atoms": "2 H, bonded to 1 O", "height_over_those_Å": 0.27, "Bader_charge_e": 0.63, "Löwdin_charge_e": 0.39, "H–O": {"length_Å": 0.993, "ICOHP_eV": -8.83, "ICOBI": 0.7}}], "lowest_and_highest_added_atom_over_the_starting_top_Å": [-0.37, 0.06], "mean_distance_to_the_nearest_like_added_atom_Å": {"Cl": 5.13, "H": 2.81}, "the_surface's_atoms": [{"atoms": "2 O, bonded to 1 H of the added atoms", "rise_Å": 0.65, "Bader_charge_e": [-1.25, -1.25], "change_of_Löwdin_charge_e": 0.23, "back_bonds_an_atom": {"before": 3.0, "kept": 1.0, "broken": 2.0}, "kept_back_bonds": {"to": "Zn", "length_Å": [2.143, 2.036], "ICOHP_eV": [-1.42, -1.66], "ICOBI": [0.19, 0.199]}}, {"atoms": "4 Zn, bonded to 1 Cl of the added atoms", "rise_Å": 0.08, "Bader_charge_e": [1.3, 1.29], "change_of_Löwdin_charge_e": -0.01, "back_bonds_an_atom": {"before": 4.2, "kept": 3.5, "broken": 0.8}, "kept_back_bonds": {"to": "O", "length_Å": [1.991, 1.998], "ICOHP_eV": [-1.95, -1.89], "ICOBI": [0.252, 0.242]}}], "broken_back_bonds_in_the_cell": 6}, "levels_eV": {"about": "The edges are the highest filled and lowest empty levels on the mesh, from the vacuum over the top face. The whole slab's are often states of its untreated back. They are a thin slab's, which may be surface states, and aren't the bulk's ionisation energy or electron affinity.", "edges": {"r²SCAN+rVV10": {"before": {"whole_slab": [-4.23, -2.66]}, "after": {"whole_slab": [-5.7, -4.02]}}, "HSE06": {"before": {"whole_slab": [-5.0, -2.15]}, "after": {"whole_slab": [-6.57, -3.6]}}}, "rise_of_the_vacuum_level_over_the_held_atoms'_potential": {"r²SCAN+rVV10": 1.45, "RPBE": 1.4, "rev-vdW-DF2": 1.37, "HSE06": 1.56}}, "other_structures": {"others_that_r²SCAN+rVV10_relaxed_to_within_0.01_to_0.2_eV_a_cell": 6, "some_with_other_sites_or_bonds (which needn't be the next lowest)": [{"r²SCAN+rVV10_energy_above_this_one_eV_a_cell": 0.02, "added_atoms": "2 Cl bonded to 3 Zn; 2 H bonded to 1 O. Broken bonds of the surface's own: 8."}]}, "structure": {"about": "Relaxed in r²SCAN+rVV10, in Cartesian Å, and without its 78 deepest atoms.", "cell": [[11.174, 0.0, 0.0], [-5.587, 9.677, 0.0], [0.0, 0.0, 31.0]], "added": ["H -1.84 8.92 13.72", "Cl -1.69 6.63 13.69", "H 0.96 9.21 13.52", "Cl 2.92 4.41 13.29"], "others": ["H 6.42 1.70 14.07", "H 0.40 7.73 13.79", "H 5.19 9.65 13.63", "H -0.26 3.35 13.62", "H 5.46 6.23 13.61", "H 4.64 0.56 13.51", "O 6.16 1.09 13.38", "O 1.11 8.23 13.36", "O 3.73 0.15 13.35", "O -0.24 3.21 12.67", "O 5.29 9.63 12.67", "O 5.51 6.35 12.66", "Zn 6.24 8.03 11.57", "Zn 0.64 1.52 11.55", "Zn 0.83 4.61 11.52", "Zn 3.72 6.25 11.51", "Zn 6.45 1.61 11.50", "Zn -1.90 6.51 11.41", "Zn -1.83 3.28 11.38", "Zn 6.40 4.99 11.38", "Zn 3.58 3.20 11.35", "Zn 0.92 7.99 11.34", "Zn -1.99 9.67 11.33", "Zn 3.72 9.61 11.32", "O 7.40 3.30 11.02", "O 1.79 6.29 10.93", "O -3.87 9.61 10.87", "O 1.83 9.67 10.85", "O 4.59 1.62 10.82", "O -3.74 6.54 10.79", "O -0.94 8.11 10.76", "O 1.73 3.01 10.76", "O -0.99 4.93 10.71", "O 4.43 7.91 10.69", "O 4.61 4.70 10.65", "O 10.03 1.61 10.63"]}, "beyond_DFT": {"method": "The RPA is exact exchange and the random-phase approximation's correlation on PBEsol's orbitals, in our DFT code, as single points without spin on the r²SCAN+rVV10 structures, and rSE adds renormalised single excitations. The slabs have one shifted k-point, or 2×2 where that needed a large correction, and 10 Å or more of vacuum, and the response a cutoff of 200 eV, with our DFT code's own corrections for the mesh and that cutoff. A 2×2 mesh moved three such energies by at most 2%, and six with large corrections by 1 to 22% (about 0.02 eV at most). 400 eV moved three on Si(100) by about 1%. These values haven't been checked against measurements.", "k_mesh": "1×1", "reaction": "HCl(g) → HCl(surface, split or whole)", "mean_from_the_starting_surface_eV": {"RPA": -2.17, "RPA+rSE": -2.11}}, "run_times": ["r²SCAN+rVV10 relaxation of the starting surface in our DFT code, with other functionals' single points (114 atoms): 723 s on 16 vCPUs (AMD EPYC).", "r²SCAN+rVV10 relaxations of a gas in our DFT code, with other functionals' single points, 3 runs (2 to 3 atoms): 291 to 800 s each on 8 vCPUs (AMD EPYC).", "r²SCAN+rVV10 relaxations with the treatment undone, in our DFT code (114 atoms): 96 s on 16 vCPUs (AMD EPYC).", "HSE06 single points in our DFT code, from r²SCAN+rVV10's states, 2 runs (114 to 118 atoms): 49 to 82 s each on one H200.", "basin hopping on the learned potentials PET-MAD-XS and PET-MAD-S (1.6), 2 runs (118 atoms): 1,498 to 1,797 s each on 16 vCPUs (AMD EPYC).", "random changes to structures, with no calculation: 6 s on 4 vCPUs (AMD EPYC).", "relaxations with a learned potential, and not DFT, 2 runs (118 atoms): 2 to 37 s each on one shared H100.", "r²SCAN+rVV10 relaxations of a coverage's candidates in our DFT code, with other functionals' single points (118 atoms): 2,355 s on 16 vCPUs (AMD EPYC).", "r²SCAN+rVV10 relaxations of the surfaces that products leave behind, in our DFT code, with other functionals' single points (115 atoms): 1,046 s on 16 vCPUs (AMD EPYC).", "the RPA on PBEsol's orbitals, in our DFT code, 2 runs (114 to 118 atoms): 46 to 47 s each on one H200.", "the RPA on PBEsol's orbitals, in our DFT code (2 atoms): 12 s on one H100."]}